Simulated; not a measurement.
{"formula": "Ba2MgPt3Sb4", "space_group": "P-4m2", "property": "relaxed structure and formation energy", "method": {"name": "r²SCAN+rVV10", "program": "our DFT code"}, "notes": ["A learned potential took the relaxation's first steps, and DFT finished it. No distortion of lower symmetry was looked for, except any that an order of spins or orbitals brings, so the crystal may be unstable against one.", "The values with spin–orbit coupling rest on a further run, with no atom moved. All the others leave it out. In our tests on six compounds, our DFT code and VASP differed by 0.01 eV per atom on average in the coupling's effect on the formation energy.", "The hull is built from a list of measured and predicted phases of these elements, in the same method. Most of those were relaxed by a learned potential and then loosely by DFT, which in a few left the potential's cell as it was.", "In our tests the cohesive energies of 22 transition metals missed by 0.4 eV per atom on average, and a compound carries its elements' errors in proportion.", "The states at the Fermi level are averaged over about 0.1 eV.", "A label such as Pt1 counts that element's sites, in the structure's order.", "The formation energy is relative to bcc Ba, hcp Mg, fcc Pt and rhombohedral Sb.", "Our list of phases has no other structure of this formula, so none was compared."], "values": {"formation_energy_eV_per_atom": -0.901, "energy_above_hull_meV_per_atom": 32, "cohesive_energy_eV_per_atom": 4.48, "band_gap_eV": 0.0, "states_at_fermi_level_per_eV_per_atom": 0.28, "unenhanced_sommerfeld_coefficient_mJ_per_K2_per_mol_of_atoms": 0.67, "density_g_per_cm3": 9.2, "volume_Å3_per_atom": 24.75, "magnetic_order": "none", "formation_energy_with_spin_orbit_eV_per_atom": -0.881, "band_gap_with_spin_orbit_eV": 0.0, "states_at_fermi_level_with_spin_orbit_per_eV_per_atom": 0.28, "dimensions_of_bonding": 3, "is_polar": false, "nearest_neighbours_Å": {"Pt–Sb": 2.69, "Mg–Sb": 2.82, "Ba–Sb": 3.58}, "neighbours": {"Ba": "8 Sb (4 at 3.58 and 4 at 3.60 Å), 6 Pt (4 at 3.63 and 2 at 3.68 Å) and 2 Mg at 3.68 Å", "Mg": "4 Sb at 2.82 Å, 4 Pt at 3.34 Å and 4 Ba at 3.68 Å", "Pt1": "4 Sb at 2.82 Å, 4 Mg at 3.34 Å and 4 Ba at 3.68 Å", "Pt2": "5 Sb (4 at 2.69 and 1 at 2.71 Å) and 4 Ba at 3.63 Å", "Sb1 and Sb2": "4 Pt at 2.69 Å, 4 Sb at 3.34 Å and 4 Ba at 3.60 Å", "Sb3": "3 Pt (1 at 2.71 and 2 at 2.82 Å), 2 Mg at 2.82 Å and 4 Ba at 3.58 Å"}, "lowest_mixture_of_other_formulas": [{"formula": "BaPtSb2", "space_group": "Cmcm", "share_of_atoms": 0.8, "formation_energy_eV_per_atom": -0.946, "structure_is_by_analogy": true}, {"formula": "MgPt", "space_group": "P4/mmm", "share_of_atoms": 0.2, "formation_energy_eV_per_atom": -0.879, "structure_is_by_analogy": true}], "energy_above_that_mixture_meV_per_atom": 32}, "structure": {"cell": {"a": 4.725, "c": 11.087}, "sites": [["Ba", "2g", 0, 0.5, 0.2549], ["Mg", "1a", 0, 0, 0], ["Pt", "1b", 0.5, 0.5, 0], ["Pt", "2g", 0, 0.5, 0.6166], ["Sb", "1c", 0.5, 0.5, 0.5], ["Sb", "1d", 0, 0, 0.5], ["Sb", "2g", 0, 0.5, 0.8611]], "relaxed_in": "r²SCAN+rVV10", "before_relaxation": {"source": "a calculated one from the Alexandria database", "space_group": "P-4m2", "cell": {"a": 4.779, "c": 11.218}, "sites": [["Ba", "2g", 0, 0.5, 0.2546], ["Mg", "1a", 0, 0, 0], ["Pt", "1b", 0.5, 0.5, 0], ["Pt", "2g", 0, 0.5, 0.6177], ["Sb", "1c", 0.5, 0.5, 0.5], ["Sb", "1d", 0, 0, 0.5], ["Sb", "2g", 0, 0.5, 0.8606]]}}, "notes_on_the_results": {"notes": ["No lower state came from starting with parallel spins."], "on_the_method": {"known_error": "On compounds with a large volume per atom in our tests, it missed measured formation enthalpies by 0.06 eV per atom and volumes by 1.7% on average. Its competing phases and elements may have used any of our builds. Put on one zero, their energies agreed within 0.13 meV per atom in nine of ten, but about one magnetic run in fifty ended in another state."}}, "run_times": {"relaxation_and_ground_state": ["The learned potential PET-MAD, first guess at the structure, which DFT may not use (10 atoms): 12 s on 4 vCPUs (AMD EPYC).", "Our DFT code, r²SCAN+rVV10 single point, 5 runs (10 atoms): from 10 s (128 k-points, light settings) to 31 s (384 k-points) on 4 vCPUs, summing to 1.7 min.", "Our DFT code, r²SCAN+rVV10 relaxation (10 atoms, 144 k-points, 5 steps): 12 s on 16 vCPUs (AMD EPYC).", "Our DFT code, r²SCAN+rVV10 single point with band energies (10 atoms, 196 k-points, bands at 101 k-points): 16 s on 16 vCPUs (AMD EPYC).", "Our DFT code, r²SCAN+rVV10 single point with density of states (10 atoms, 72 k-points, 576-point k-mesh for the density of states): 20 s on 16 vCPUs (AMD EPYC).", "Our DFT code, r²SCAN+rVV10+SOC single point with density of states (10 atoms, 72 k-points, 576-point k-mesh for the density of states): 27 s on 16 vCPUs (AMD EPYC).", "Together these used 27 vCPU-minutes."]}}